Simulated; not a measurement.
{"material": "amorphous SiO₂/largely crystalline HfO₂ with an oxide layer of 75% Sr and 25% V", "family": "dipole layers between amorphous silica and largely crystalline hafnia", "design": {"dopant": "V", "codopant": "Sr", "share": 75}, "added_cations_1e14_per_cm2": {"Sr": 5.44, "V": 1.81}, "method": "Learned potentials made this structure. NEP89 quenched the two films, and PET-MAD relaxed them, and then, with every mass set to 25 u, melted the middle of the stack at 5000 K, held it at 3200 K for 4.5 ps, cooled it to 1400 K in 9 ps and then to 100 K, and relaxed it. r²SCAN at 500 eV (PAW, Γ point, dipole correction) then relaxed it for up to 12 steps, towards 0.12 eV/Å. Atoms tagged 0 stayed where the potentials put them, and those tagged 2 moved as one body. The undoped stacks' and crystalline oxides' values were calculated beforehand in the DFT code, with the same PAW files. A threshold shift is the vacuum step of a blank, which is the same stack with a layer of HfO₂, less this stack's.", "check_against_measurements": "This method missed its check: for six elements, differences between mean shifts were 0.32 V off, where 0.25 was allowed and predicting no change gives 0.44. That supports a large change's direction, and not its size. The other quantities are unchecked. Measured with Sr alone, in other stacks: the most negative of five caps of unknown dose (Kirsch et al., Applied Physics Letters, 2008), whose shifts were 0.25 to 0.6 V in size (Sivasubramani et al., VLSI Symposium 2007). No measured shift was compared for V.", "limits": "There is no silicon channel, gate metal or fixed charge, and the layer was put at the interface by hand. The potentials have no explicit long-range electrostatics. PET-MAD's energies favour large dipoles more than r²SCAN's do, so it probably exaggerates differences between layers. The slab's free faces can set its gap. The melt's height is fixed by an assumed volume for each oxide, which the added thickness mostly repeats.", "note": "This is one small glass. Its step scatters from glass to glass by 0.6 to 1.2 V, depending on the layer, so only the mean of many is a prediction. A state's shares are as the DFT code divides it among the atoms, and another division would give other shares.", "zero_of_the_shifts": "The blank only adds HfO₂ to HfO₂, which should shift nothing, yet its vacuum step lies 0.26 ± 0.05 V from that of the stack with no layer, for an unknown cause. So the zero of these shifts is unsure by about that much, and those from the blank were mostly more negative than the measured ones.", "threshold_shift_of_all_cells_V": {"mean": -0.966, "standard_error": 0.083, "cells": 128, "mean_from_the_stack_with_no_layer": -0.702}, "r2SCAN": {"vacuum_step_hafnia_less_silica_eV": -1.192, "slab_gap_eV": 2.983, "highest_filled_state_shares": {"O": 0.96, "Si": 0.03, "Hf": 0.0, "Sr": 0.02, "V": 0.0}, "lowest_empty_state_shares": {"O": 0.28, "Si": 0.0, "Hf": 0.02, "Sr": 0.02, "V": 0.68}, "threshold_shift_V": -0.736, "largest_force_left_eV_per_angstrom": 0.05, "dopants": {"Sr": {"effective_coordination_number": 5.36, "oxygen_bond_angstrom": 2.562, "share_of_its_oxygens_on_Si": 0.45, "share_of_its_oxygens_on_Hf": 0.41}, "V": {"effective_coordination_number": 3.85, "oxygen_bond_angstrom": 1.711, "share_of_its_oxygens_on_Si": 0.0, "share_of_its_oxygens_on_Hf": 0.38}}, "Si_O_Si_bridges": 44, "oxygens_on_one_Si": 8, "O_O_bonds": 0}, "structure_from_the_learned_potentials": {"cell_angstrom": [10.5, 10.5, 29.0], "elements": "O O O O Si O O Si Si Si O O Si O O O O Si Si O O O O O Si Si O Si O O O O O Si Si Si O Si Si Si Si O O O O O O Si O O O O O O O O O O Si Si Si O O Si O O Si O O O Si O O O O O Hf O O Hf O O O O Hf O O O O O O O Hf O Hf O Hf O O Hf O O Hf Hf Hf Hf O Hf Hf O O Hf O O Hf O O O O O O Hf Hf O Hf O O O O O Hf Hf Hf O O Hf O Hf O O Hf O O O Sr Sr V O O O Sr O O V O O O Sr Sr O O O Sr", "tags": "1011010000011000100100010110010101111111100011011001010111101110100100012111122221221221111122111222111211122112121221212111211212122222122112221111111111111111111", "positions_angstrom": [[1.353, 9.108, 12.63], [8.428, 9.501, 7.25], [1.322, 2.491, 9.392], [0.941, 5.765, 13.241], [6.46, 1.243, 5.773], [7.294, 6.78, 11.714], [7.334, 5.438, 5.49], [0.918, 10.482, 6.288], [5.293, 10.36, 8.018], [8.407, 6.592, 5.949], [3.147, 2.494, 5.856], [8.53, 5.267, 13.388], [6.553, 7.999, 10.942], [2.041, 4.934, 5.827], [6.105, 4.55, 7.74], [6.341, 0.931, 7.366], [5.196, 10.431, 9.621], [0.314, 2.493, 8.1], [7.405, 8.448, 7.945], [1.8, 9.912, 10.01], [0.814, 1.424, 7.01], [8.409, 8.034, 5.118], [5.873, 8.886, 7.557], [4.663, 5.322, 9.81], [0.693, 5.272, 6.694], [5.199, 10.468, 11.257], [5.535, 1.474, 11.801], [3.574, 0.929, 5.902], [9.287, 2.164, 8.493], [5.372, 2.874, 9.654], [3.861, 0.274, 7.377], [3.766, 9.988, 11.825], [2.281, 0.068, 5.39], [0.522, 9.516, 9.108], [1.563, 5.301, 11.882], [0.409, 5.887, 16.46], [3.124, 5.869, 11.828], [1.18, 6.788, 9.388], [9.094, 1.403, 9.918], [7.137, 5.326, 12.594], [2.13, 10.073, 11.632], [7.872, 6.982, 7.441], [10.147, 10.115, 5.339], [5.003, 0.852, 5.103], [6.386, 9.421, 11.754], [9.745, 10.43, 9.595], [0.218, 3.897, 7.359], [6.377, 2.568, 10.917], [1.825, 1.184, 11.817], [9.927, 5.966, 5.923], [1.153, 6.205, 7.922], [4.992, 7.604, 10.795], [7.592, 0.254, 5.113], [4.665, 4.105, 16.389], [3.555, 4.084, 7.867], [7.573, 1.597, 10.353], [2.725, 7.216, 9.637], [6.882, 3.953, 11.601], [1.077, 2.344, 11.008], [6.264, 4.364, 6.108], [3.874, 6.507, 10.516], [9.971, 2.101, 11.102], [0.123, 7.997, 9.512], [4.898, 4.13, 8.781], [1.54, 3.66, 11.843], [6.743, 2.852, 5.659], [3.355, 4.049, 6.241], [0.769, 5.724, 10.528], [0.94, 9.397, 7.492], [4.732, 4.597, 5.553], [8.635, 9.6, 5.641], [7.374, 8.336, 9.575], [4.513, 9.574, 22.081], [0.302, 9.671, 18.061], [10.258, 7.391, 16.269], [5.909, 7.61, 19.396], [9.654, 4.255, 18.536], [7.282, 0.828, 23.841], [1.984, 9.572, 21.875], [0.742, 2.574, 23.463], [7.281, 7.83, 23.853], [3.136, 4.323, 20.218], [7.281, 4.323, 23.847], [4.838, 4.328, 23.889], [4.339, 0.837, 18.591], [4.838, 7.822, 23.892], [4.517, 2.576, 22.076], [8.26, 9.408, 18.176], [8.341, 0.806, 20.093], [5.91, 4.54, 19.564], [0.612, 4.341, 19.993], [2.969, 9.627, 18.215], [5.987, 2.575, 23.47], [9.76, 9.574, 22.084], [4.284, 4.152, 18.414], [3.449, 6.058, 18.311], [6.948, 2.57, 19.745], [4.84, 0.827, 23.892], [7.233, 6.083, 21.892], [5.985, 9.574, 23.473], [4.175, 7.956, 16.241], [3.104, 7.859, 20.169], [9.566, 0.851, 18.421], [0.736, 6.075, 23.466], [1.634, 2.546, 19.789], [1.64, 9.582, 19.765], [8.752, 9.849, 14.301], [3.398, 7.824, 22.361], [5.981, 6.075, 23.473], [0.594, 5.959, 18.124], [8.761, 0.878, 16.507], [8.646, 7.826, 22.374], [3.318, 2.792, 14.48], [7.231, 9.576, 21.888], [7.2, 6.111, 19.825], [4.516, 6.077, 22.073], [10.094, 4.328, 23.894], [3.012, 2.557, 18.316], [2.035, 7.828, 23.839], [5.551, 2.448, 18.249], [9.762, 6.078, 22.08], [1.914, 6.077, 19.761], [6.953, 9.523, 19.704], [0.543, 0.797, 20.007], [3.402, 4.326, 22.358], [5.572, 9.719, 18.098], [0.266, 2.526, 18.204], [1.988, 2.577, 21.875], [8.372, 7.871, 20.242], [2.035, 4.322, 23.832], [4.253, 8.01, 18.188], [3.403, 0.825, 22.358], [8.649, 4.327, 22.373], [10.095, 0.826, 23.892], [9.764, 2.578, 22.08], [0.74, 9.572, 23.465], [0.578, 7.799, 19.815], [8.652, 0.826, 22.37], [2.035, 0.823, 23.829], [0.678, 0.823, 15.097], [9.678, 7.898, 18.325], [1.985, 6.081, 21.879], [10.092, 7.823, 23.897], [7.237, 2.58, 21.886], [9.845, 7.591, 13.335], [6.602, 10.259, 15.851], [9.492, 0.768, 14.918], [4.098, 0.916, 16.412], [5.936, 5.362, 13.657], [1.742, 5.449, 15.753], [0.814, 3.447, 14.427], [9.09, 2.237, 14.189], [8.459, 6.104, 18.279], [4.471, 2.468, 15.602], [5.973, 2.082, 14.95], [3.086, 0.797, 20.229], [9.818, 4.638, 16.4], [3.857, 5.908, 14.71], [7.626, 3.949, 15.256], [5.84, 0.773, 20.056], [8.262, 2.733, 18.266], [8.381, 4.324, 20.26], [2.255, 9.689, 15.802]]}, "structure_after_r2SCAN": {"cell_angstrom": [10.5, 10.5, 29.0], "elements": "O O O O Si O O Si Si Si O O Si O O O O Si Si O O O O O Si Si O Si O O O O O Si Si Si O Si Si Si Si O O O O O O Si O O O O O O O O O O Si Si Si O O Si O O Si O O O Si O O O O O Hf O O Hf O O O O Hf O O O O O O O Hf O Hf O Hf O O Hf O O Hf Hf Hf Hf O Hf Hf O O Hf O O Hf O O O O O O Hf Hf O Hf O O O O O Hf Hf Hf O O Hf O Hf O O Hf O O O Sr Sr V O O O Sr O O V O O O Sr Sr O O O Sr", "tags": "1011010000011000100100010110010101111111100011011001010111101110100100012111122221221221111122111222111211122112121221212111211212122222122112221111111111111111111", "positions_angstrom": [[1.495, 9.052, 12.663], [8.428, 9.501, 7.25], [1.333, 2.46, 9.38], [1.018, 5.713, 13.257], [6.46, 1.243, 5.773], [7.299, 6.773, 11.664], [7.334, 5.438, 5.49], [0.918, 10.482, 6.288], [5.293, 10.36, 8.018], [8.407, 6.592, 5.949], [3.147, 2.494, 5.856], [8.59, 5.15, 13.173], [6.55, 8.005, 10.928], [2.041, 4.934, 5.827], [6.105, 4.55, 7.74], [6.341, 0.931, 7.366], [5.186, 10.415, 9.617], [0.314, 2.493, 8.1], [7.405, 8.448, 7.945], [1.833, 9.872, 10.011], [0.814, 1.424, 7.01], [8.409, 8.034, 5.118], [5.873, 8.886, 7.557], [4.708, 5.318, 9.815], [0.693, 5.272, 6.694], [5.218, 10.48, 11.244], [5.557, 1.487, 11.757], [3.574, 0.929, 5.902], [9.287, 2.164, 8.493], [5.339, 2.824, 9.589], [3.861, 0.274, 7.377], [3.79, 10.035, 11.846], [2.281, 0.068, 5.39], [0.546, 9.498, 9.106], [1.576, 5.247, 11.877], [0.424, 5.525, 16.09], [3.141, 5.804, 11.793], [1.184, 6.765, 9.396], [9.092, 1.374, 9.892], [7.181, 5.255, 12.432], [2.16, 10.049, 11.622], [7.872, 6.982, 7.441], [10.147, 10.115, 5.339], [5.003, 0.852, 5.103], [6.379, 9.418, 11.757], [9.78, 10.416, 9.591], [0.218, 3.897, 7.359], [6.389, 2.528, 10.812], [1.743, 1.134, 11.822], [9.927, 5.966, 5.923], [1.153, 6.205, 7.922], [4.983, 7.611, 10.795], [7.592, 0.254, 5.113], [4.725, 3.802, 16.011], [3.555, 4.084, 7.867], [7.556, 1.511, 10.277], [2.731, 7.183, 9.634], [6.942, 3.926, 11.402], [1.052, 2.312, 10.982], [6.264, 4.364, 6.108], [3.89, 6.491, 10.508], [9.946, 2.109, 11.066], [0.139, 7.985, 9.526], [4.898, 4.13, 8.781], [1.558, 3.612, 11.807], [6.743, 2.852, 5.659], [3.355, 4.049, 6.241], [0.767, 5.708, 10.542], [0.94, 9.397, 7.492], [4.732, 4.597, 5.553], [8.635, 9.6, 5.641], [7.378, 8.359, 9.572], [4.423, 9.231, 21.646], [0.188, 9.307, 17.698], [10.284, 7.018, 15.83], [5.833, 7.26, 18.974], [9.586, 3.915, 18.134], [7.192, 0.485, 23.406], [1.894, 9.229, 21.44], [0.652, 2.232, 23.028], [7.192, 7.487, 23.417], [3.059, 3.964, 19.788], [7.192, 3.98, 23.412], [4.749, 3.985, 23.454], [4.265, 0.486, 18.153], [4.748, 7.479, 23.457], [4.428, 2.234, 21.641], [8.157, 9.032, 17.721], [8.263, 0.453, 19.662], [5.836, 4.188, 19.14], [0.549, 4.0, 19.566], [2.881, 9.29, 17.752], [5.897, 2.232, 23.034], [9.67, 9.231, 21.649], [4.208, 3.821, 17.997], [3.388, 5.729, 17.911], [6.865, 2.232, 19.307], [4.75, 0.484, 23.457], [7.143, 5.74, 21.456], [5.896, 9.231, 23.038], [4.16, 7.63, 15.826], [3.03, 7.538, 19.737], [9.509, 0.504, 18.024], [0.647, 5.732, 23.03], [1.576, 2.206, 19.346], [1.566, 9.242, 19.328], [8.774, 9.574, 13.923], [3.309, 7.482, 21.925], [5.892, 5.733, 23.038], [0.478, 5.67, 17.761], [8.671, 0.562, 16.127], [8.556, 7.483, 21.939], [3.463, 2.47, 14.087], [7.142, 9.233, 21.452], [7.118, 5.763, 19.387], [4.426, 5.734, 21.638], [10.004, 3.986, 23.459], [2.937, 2.225, 17.843], [1.945, 7.485, 23.404], [5.466, 2.103, 17.818], [9.672, 5.735, 21.644], [1.845, 5.745, 19.341], [6.881, 9.173, 19.264], [0.473, 0.467, 19.59], [3.312, 3.983, 21.922], [5.492, 9.366, 17.691], [0.19, 2.182, 17.784], [1.899, 2.234, 21.44], [8.309, 7.514, 19.799], [1.945, 3.979, 23.397], [4.176, 7.686, 17.773], [3.314, 0.482, 21.923], [8.56, 3.984, 21.937], [10.005, 0.483, 23.457], [9.675, 2.236, 21.645], [0.65, 9.229, 23.03], [0.508, 7.457, 19.436], [8.562, 0.483, 21.934], [1.945, 0.48, 23.394], [0.66, 0.516, 14.919], [9.616, 7.537, 17.933], [1.896, 5.738, 21.444], [10.003, 7.48, 23.461], [7.147, 2.238, 21.451], [9.786, 7.38, 13.196], [6.589, 9.863, 15.472], [9.493, 0.481, 14.595], [4.132, 0.557, 15.972], [5.995, 5.206, 13.497], [1.819, 4.949, 15.624], [0.977, 2.995, 14.333], [9.179, 1.967, 13.869], [8.352, 5.745, 17.822], [4.57, 2.142, 15.258], [6.078, 1.755, 14.638], [3.009, 0.463, 19.788], [9.827, 4.287, 16.015], [3.843, 5.588, 14.449], [7.667, 3.654, 14.934], [5.763, 0.43, 19.616], [8.183, 2.413, 17.844], [8.308, 3.994, 19.835], [2.367, 9.362, 15.154]]}, "run_times": ["melt and quench of 2 cells with the learned potential PET-MAD, 64 runs (163 atoms): 2,560 to 5,248 s each on 4 vCPUs (AMD EPYC, Intel Xeon).", "r²SCAN relaxation, 128 runs (163 atoms): 107 to 1,574 s each on 16 vCPUs (AMD EPYC, Intel Xeon).", "HSE06 single point, 4 runs (163 atoms): 439 to 1,027 s each on 16 vCPUs (AMD EPYC, Intel Xeon)."]}